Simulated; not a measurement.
{"film": "amorphous In–Ga–Zn oxide (In:Ga:Zn = 5:1:3)", "defect": "one added F", "series": "Added F atoms in amorphous In–Ga–Zn oxide (In:Ga:Zn = 5:1:3), from site to site", "method": "Plane-wave PAW DFT in our DFT code, at the one k-point (¼, ¼, ¼) and at the film's own fixed lattice. r²SCAN found the structures, with the middle of a smooth cutoff at 330 eV in the searches and then at 540 eV. HSE06, DD-PBE0 and HISS are single points at those structures, at 510 eV. DD-PBE0 has 1/ε∞ = 0.255 of exact exchange, by the film's calculated ε∞, and HISS is a double range-separated hybrid. An even number of electrons was relaxed without spin, and then tested for a lower magnetic state in r²SCAN, but not in the hybrids. \"HSE06, relaxed\" is no single point, but has each structure converged again in HSE06. At each charge DFT relaxed starting structures about the site. Where a first round of those gave a form of the wanted sort, with an even number of electrons, a learned potential proposed more. The lowest form of that sort was taken, which needn't be the lowest in the cell. Where hops were searched, it then settled, step by step, into any lower minimum that it reaches with its charge kept, either over less than 0.2 eV or, if that minimum is no hop away, by a way no higher than its lowest hop. The film wasn't annealed about it. Only the ion F⁻ was searched, between the film's atoms or in the place of an O that it pushes out. The first starts lay within about 3.5 Å of the chosen O, and were followed wherever they relaxed to. A formation energy has the Fermi level at the same method's conduction edge, counts F from ½F₂ at rest, and has Kumagai and Oba's correction for a charge's images. The edges are from a 2×2×2 mesh through Γ. Electrons that spread over more than a quarter of the atoms are the band's, and give no value. Atoms' charges and spins, lengths and harmonic wavenumbers are r²SCAN's, the last with all but the defect's own atoms held. A free energy adds the ideal gases, those atoms' modes and an O₂'s spin states, less the chosen O's three modes for each O of the film that those atoms include or replace, and no other change in the film's vibrations or edges. To see whether the glass itself had relaxed, each of r²SCAN's forms was undone and relaxed, which can miss a gain. A form one hop away wasn't, and may include one. It's the end of a hop that was recorded, and others may end lower. In, Ga and Zn count as bonded to O, F or N within 2.65, 2.35 and 2.5 Å, and to Cl within 0.35 more. Two anions are bonded within 2.1 Å, or 2.3 with Cl. A metal's count of O leaves out an added O₂. Its bond to O is broken or made if it passes that length by 0.15 Å on both sides. Coordinates are in Å from the middle of the defect's anions, or from the O that has most of a lone hole, as are a form's distances to the chosen site and to other forms. The film's change leaves out any atom that is added or taken out, with its bonds.", "film's_making": "The film is modelled by 6 cubic, periodic and stoichiometric cells of 168 atoms, with no surface and no hydrogen of their own. A learned potential cooled each from a melt, at 10 K/ps from 1,900 to 700 K, at no pressure. 2 more of this film's cells were dropped for beginning to crystallise. r²SCAN relaxed the cells to zero pressure, though a cube keeps a shear stress of about 1 GPa, and aged them: it put a vacancy (neutral, and +2) or a proton at each O, or a hydride beside each metal atom, relaxed, undid that and relaxed again, and kept any form that was over 0.04 eV lower with no O–O or metal–metal bond. A wider search can still find lower ones. A sputtered or ALD film isn't made so, and its structure may differ.", "known_errors": "At 30 sites of ten such defects in three compositions, r²SCAN's search was repeated with up to twice the starts and other random shakes. Of their 55 forms, 51 kept their energy within 0.05 eV. The other four differed by 0.3 to 0.5 eV (20 to 35% of r²SCAN's mean gap), two each way, so a search can miss a lower form. In cells four times as large, relaxed again in r²SCAN at the lower cutoff and with no new search, 55 formation energies moved by 0.13 eV, and 39 levels by 0.12 (root mean squares; both about 9% of that gap). Those of charged added O, of two holes and of two trapped electrons moved by up to 0.5. At the same structures, 16 r²SCAN levels differed in VASP by 0.04 eV, and 47 formation energies by 0.08 (root mean squares; 3 and 6% of that gap).", "lab_check": "No energy or level of this defect in an amorphous film was compared with a measurement, so those and their trends with composition are unchecked. In crystals, the enthalpies of making ZnF₂ and GaF₃ from their metals' oxides and F₂, with O₂ given off, were compared with measured ones, at 298 K and with r²SCAN's harmonic modes. HSE06's were 2.5% off (0.05 eV for each F; a root mean square), within our bar of 0.2 eV, r²SCAN's and DD-PBE0's 3%, and HISS's 6%. HSE06's gap of amorphous InGaZnO₄ is 21% under measured ones, and DD-PBE0's and HISS's are 8 to 9% over.", "cell": {"atoms": "In40 Ga8 Zn24 O96", "side_Å": 12.89, "film's_density_g/cm³": 6.31}, "site": "cell 1, site 163, an O that was chosen at random, apart from its cell's others", "cell's_gap_eV": {"r²SCAN": 1.08, "HSE06": 2.11, "DD-PBE0": 2.85, "HISS": 3.04, "HSE06, relaxed": 2.16}, "calculated_static_permittivity_in_the_correction": 14.3, "charges": [{"charge": "−1", "starting_structures": "45", "it_is": "a fluoride ion", "its_anions": [{"atom": "F", "its_metals_(and_how_many_O_each_has)": "In at 2.12 Å (5 O), Zn at 2.12 Å (4 O)", "Bader_charge_e": -0.8}], "from_the_chosen_site_Å": 4.86, "film's_change": {"furthest_move": "Zn by 0.55 Å", "move_over_0.5_Å": "2 Zn", "bonds_broken": "1 In–O and 2 Zn–O", "bonds_made": "2 In–O and 2 Zn–O"}, "atoms_within_3.5_Å_xyz": "F 0.00 0.00 0.00; In -0.95 -0.62 -1.79; Zn 1.52 -1.13 0.95; Ga 0.29 1.56 1.82; O 0.58 0.76 -2.45; O -1.04 0.45 2.40; O 2.07 -1.56 -0.89; O 1.94 0.67 1.84; O 0.20 2.86 0.47; Zn 2.27 0.04 -1.88; O -2.02 1.35 -1.75; O -1.68 -2.38 -0.85; O 0.31 -2.27 2.01; In -0.29 2.72 -1.54", "its_own_atoms'_wavenumbers_cm⁻¹": [391, 243, 192], "formation_energy_eV": {"r²SCAN": -3.57, "HSE06": -3.43, "DD-PBE0": -3.77, "HISS": -4.06, "HSE06, relaxed": -3.45}, "of_which_the_images'_correction_in_r²SCAN_eV": 0.09, "to_add_for_a_free_energy_eV": {"against": "1 bar of F₂", "100 °C": 0.32}}], "note_on_the_runs": "A run of rough relaxations has up to four, with the time of all and the steps of the longest.", "run_times": ["rough r²SCAN relaxations of a search, in our DFT code, 13 runs (168 to 169 atoms): 103 to 2,044 s each on 4 vCPUs (AMD EPYC, Intel Xeon).", "relaxations with a learned potential, and not DFT (169 atoms): 7 s on one shared H100.", "r²SCAN relaxation and single point, in our DFT code, 2 runs (168 to 169 atoms): 339 to 674 s each on 8 vCPUs (Intel Xeon).", "single points in HSE06, DD-PBE0, HISS, with the search for lower states, in our DFT code (169 atoms): 40 s on one H100.", "HSE06 relaxation and single point, in our DFT code (169 atoms): 52 s on one H100.", "r²SCAN force constants by finite differences, in our DFT code, 2 runs (168 to 169 atoms): 265 to 449 s each on 8 vCPUs (AMD EPYC, Intel Xeon).", "the molecule F₂ in each method, with its modes, in our DFT code (2 atoms): 210 s on 8 vCPUs (AMD EPYC 9755).", "rough r²SCAN relaxations of a search, in our DFT code (168 atoms): 58 s on 8 vCPUs (AMD EPYC).", "r²SCAN relaxation and single point, in our DFT code (168 atoms): 18 s on one H200.", "single points in HSE06, DD-PBE0, HISS, with the search for lower states, in our DFT code (168 atoms): 40 s on one H200.", "HSE06 relaxation and single point, in our DFT code (168 atoms): 23 s on one H200.", "single points in r²SCAN, HSE06, DD-PBE0, HISS, with the search for lower states, in our DFT code (168 atoms): 125 s on one H100.", "single points in HSE06, with the search for lower states, in our DFT code (168 atoms): 44 s on one H200."]}